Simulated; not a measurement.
{"formula": "Sr6In2O", "space_group": "Fm-3m", "property": "magnetic moments under pressure", "method": {"name": "r²SCAN, from cells of slightly less and more volume with the shape and atoms relaxed, at 0 K", "program": "dft", "known_error": "In our tests of r²SCAN on three strongly magnetic metals, the net moment's fall with pressure was within 12% of the measured one in two of them, but three times too small in YFe₂, and in 29 crystals whose d ln m/d ln V was 1 or more, another meta-GGA found no magnetic order in half, and typically differed by a factor of two in the rest."}, "notes": ["The remaining notes are on the crystal's structure and ground state.", "r²SCAN can give a metal moments that are too large, or that the real one lacks, and can choose the wrong order."], "caution": "Some of these results are doubtful; see the notes after them.", "structure": {"cell": {"a": 10.653}, "sites": [["Sr", "24e", 0.2403, 0, 0], ["In", "8c", 0.25, 0.25, 0.25], ["O", "4a", 0, 0, 0]], "relaxed_in": "r²SCAN", "starting_structure": "a calculated one from the Alexandria database"}, "values": {"log_moment_slope_with_log_volume": null, "hydrostatic_bulk_modulus_GPa": 27.4}, "ground_state": {"method": "r²SCAN", "program": "dft", "energy_above_hull_meV_per_atom": 53, "magnetic_order": "ferromagnetic", "kind_of_order_is_decided_in_this_method": false}, "notes_on_the_results": {"notes": ["With 2% less and more volume (steps of 0.02 in ln V), and the shape and atoms relaxed, in the same magnetic order, the pressure changes by +0.57 and −0.52 GPa, which is a bulk modulus of 27.4 GPa.", "The integral of the spin density's size, which is 0.16 μB per atom, changes by −12.05% when squeezed and by +10.09% when stretched, but some spins turn over, so no slope is given.", "The remaining notes are on the crystal's structure and ground state.", "The magnetic order is undecided, since no order with opposed spins was tried."]}, "run_times": {"this_property": ["r²SCAN relaxation in a fixed cell, 3 runs (9 atoms, 7×7×7 k-mesh, spin-polarised): from 14 s to 26 s (both of those: 2 steps) on 16 vCPUs (AMD EPYC), summing to 63 s."]}}